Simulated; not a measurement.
{"formula": "ZrPdAuGa", "space_group": "F-43m", "property": "optical response and colour of a metal", "method": {"name": "r²SCAN", "program": "dft", "known_error": "In our tests on 21 metals, its reflectance near 633 nm missed the measured one by 4 percentage points in the median, but by 19 to 28 in copper, TiN and AuAl₂, and in an earlier test by 38 in VN."}, "notes": ["The spectrum is that of independent particles, without local fields or spin–orbit coupling. The free electrons' damping isn't calculated, but taken as 0.1 eV. The transitions between bands are smeared by 0.1 eV, and their lifetimes, which would smooth peaks and dips, are left out.", "A reflectance is a flat surface's at normal incidence, and the colour is that of its mirror reflection in daylight. They and ε are means over polarisations. The film is free-standing and has that mean ε, and the sunlight is AM1.5G. The sphere is far smaller than the wavelength, and a value for a range is a mean over photon energy. The dip is the lowest clear local minimum from 390 to 750 nm, and its place is only rough.", "r²SCAN puts the filled d bands of Au too high, so any transitions from them begin too low, in a true metal by some tenths of an eV.", "The lowest plasmon is taken as the first energy at which ε₁ rises through zero with an ε₂ under 2, or under 5 if that zero is sharp. The strongest peak of energy loss can lie far higher. Over 8 eV ε₁ often grazes zero, so the plasmon can be many eV wide, and another zero could have counted. Its energy hasn't been tested against measurement."], "structure": {"cell": {"a": 6.514}, "sites": [["Zr", "4a", 0, 0, 0], ["Pd", "4c", 0.25, 0.25, 0.25], ["Au", "4d", 0.75, 0.75, 0.75], ["Ga", "4b", 0.5, 0.5, 0.5]], "relaxed_in": "r²SCAN", "starting_structure": "a calculated one from the Alexandria database"}, "values": {"unscreened_plasma_energy_of_free_electrons_eV": 5.09, "lowest_plasmon_eV": 13.41, "interband_onset_eV": null, "reflectance_percent": {"450 nm": 40, "550 nm": 47, "633 nm": 56, "650 nm": 57}, "permittivity_at_633_nm": {"ε1": -3.6, "ε2": 17}, "dip_in_reflectance": {"wavelength_nm": 400, "reflectance_percent": 39}, "interband_ε2": {"0.5 eV": 15, "0.75 eV": 25, "1 eV": 28, "1.25 eV": 23, "1.5 eV": 23, "2 eV": 16, "3 eV": 11, "5 eV": 14}, "plasmonic_quality_−ε1/ε2_at_633_nm": 0.21, "colour_CIELAB": {"L*": 75, "a*": 2, "b*": 8, "C*": 8}, "sunlight_absorbed_by_an_opaque_piece_percent": 45, "daylight_through_a_10_nm_film_percent": 30, "absorption_of_a_small_sphere_in_water_um2_per_um3": {"400 to 700 nm": 17, "700 to 1350 nm": 5.2}, "mean_interband_ε2_from_800_to_2500_nm": 23}, "ground_state": {"method": "r²SCAN", "program": "dft", "energy_above_hull_meV_per_atom": 109, "magnetic_order": "none"}, "notes_on_the_results": {"notes": ["The mean ε₁ first rises through zero at 1.29 eV, but with an ε₂ of 24 that is too damped to count as a plasmon. The lowest zero that is sharp, or has little loss, is the plasmon at 13.41 eV.", "Up to 8 eV, the mean ε₂ of the transitions between bands has 5 peaks, of which the lowest in energy and the most prominent are 28 at 1.0 eV, 31 at 1.6 eV, 15 at 3.5 eV and 14 at 5.2 eV. It is already over 1 at 0.3 eV, the lowest energy that is looked at, so no onset is given. A clear window, in which it stays under 1 just above the plasmon, is looked for only where the plasmon lies under 5 eV.", "The absorption of a small sphere of it in water has no strong, clear peak between 0.5 and 5 eV, but rises to 35 μm² per μm³ by 5 eV. The sphere's plasmon needs ε₁ near −3.5 and a small ε₂."]}, "run_times": {"this_property": ["r²SCAN single point with independent-particle optics (4 atoms, 1,024 k-points, 64 bands, k·p interpolation between the k-points): 24 s on 4 vCPUs (AMD EPYC)."]}}